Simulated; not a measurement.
{"formula": "Ba3NpP2N6", "space_group": "P-3m1", "property": "magnetic ordering temperature, exchange couplings and magnons", "method": {"name": "r²SCAN fit to collinear orders' energies, with a classical Monte Carlo", "program": "The DFT code and UppASD 6.0.2", "known_error": "Our tests had too few crystals with such spins to give its error."}, "notes": ["These values belong to the calculated collinear order, which may well not be the real one, and another order would have others.", "The couplings are from the energies of collinear orders, with the relaxed crystal held. 6 runs were made, in cells of up to 24 atoms. The k-meshes have 45 to 50 points.", "The Curie–Weiss temperature is much rougher than an ordering temperature, and can have the wrong sign where couplings compete.", "With the same couplings, quantum spins S would have mean-field and Curie–Weiss temperatures (S + 1)/S times as large as these classical ones.", "The remaining notes are on the crystal's structure and ground state.", "A partly filled 5f shell has several states in r²SCAN, and a calculation can end in one that is up to 0.1 eV per atom above the lowest, with another gap and another ranking of the magnetic orders.", "The ground state's moments on neptunium are the spins alone, without the orbital moments that spin–orbit coupling brings. The real moments on neptunium, and their order, may be quite different, or they may vanish.", "r²SCAN puts the filled 5f levels of neptunium too high and the empty ones too low, so the real gap may be much wider than r²SCAN's.", "With spin–orbit coupling a gap in r²SCAN is usually too narrow, so it needn't be nearer the real one than the gap without.", "r²SCAN can choose the wrong magnetic order, or give one to a crystal that really has none."], "caution": "Some of these results are doubtful; see the notes after them.", "structure": {"cell": {"a": 5.847, "c": 7.091}, "sites": [["Ba", "1a", 0, 0, 0], ["Ba", "2d", "1/3", "2/3", 0.3203], ["Np", "1b", 0, 0, 0.5], ["P", "2d", "1/3", "2/3", 0.7681], ["N", "6i", 0.1781, 0.8219, 0.6824]], "relaxed_in": "r²SCAN", "starting_structure": "a calculated one from the Alexandria database"}, "values": {"neel_temperature_K": null}, "ground_state": {"method": "r²SCAN", "program": "dft", "energy_above_hull_meV_per_atom": 86, "magnetic_order": "antiferromagnetic"}, "notes_on_the_results": {"notes": ["Because of the f moments of Np, none of the figures below is given as a value.", "They are fitted to E = −Σ J e·e over pairs of unit vectors, so a positive J favours parallel spins. There are 3 couplings, out to 9.2 Å, which take in those of longer bonds. They have as many terms as there are energies, so nothing tests the fit. The spins are Np 1.0 μB, as their shares of the net moment when all are parallel. Spin–orbit coupling is left out, and the functional describes the f moments of Np badly, so what follows may be far from the truth.", "The chief couplings in meV, each with the first atom's number of such neighbours and how their spins lie: Np–Np −2.89 (6 at 5.85 Å, 67% opposed), −0.56 (2 at 7.09 Å, opposed), −0.08 (12 at 9.19 Å, 33% opposed).", "All of one atom's couplings add up to: Np +6.60 meV. In such a sum each counts as positive where it favours this order. In the model, parallel spins lie 13 meV per spin above this order, with the structure held.", "Cooled in UppASD, the model ends in a spiral or canted state, 1.4 meV per spin below this order. That gain is 29.3% of the cooled state's energy. In that state the Np–Np pairs at 5.85 Å that are parallel in this order have a mean cosine of −0.50, and the Np–Np pairs at 5.85 Å that are opposed in this order have a mean cosine of −0.50.", "In a classical Monte Carlo (UppASD) the cooled state orders at 16 K, against 36 K in mean field. That state isn't the collinear order that was calculated. The Curie–Weiss temperature is −75 K for these classical spins."]}, "run_times": {"this_property": ["r²SCAN single point, 4 runs (24 atoms, spin-polarised): from 13 s to 29 s (both of those: 45 k-points) on 16 vCPUs, summing to 88 s.", "r²SCAN single point, 2 runs (24 atoms, 50 k-points, spin-polarised): 21 to 27 s each on 4 vCPUs (AMD EPYC).", "UppASD, classical Heisenberg Monte Carlo temperature scan with the model's ground state (2 spins and 20 couplings per cell, supercells of some thousands of spins): 26 s on 16 vCPUs (AMD EPYC).", "Together these used 34 vCPU-minutes."]}}